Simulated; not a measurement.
{"property": "XPS core-level shifts at a defect", "host": "monoclinic HfO₂", "formula": "HfO2", "space_group": "P2_1/c", "defect": "S on a site of O next to an interstitial H", "symbol": "S_O–H_i(-1)", "charge": -1, "series": ["Core-level shifts of S in monoclinic HfO₂", "Core-level shifts of the host's atoms around a guest on a site of O next to an interstitial H in monoclinic HfO₂"], "method": "Every value is calculated by DFT, and not measured, in the plane-wave PAW program VASP 6.6.1. The cell has 144 sites, on a lattice from r²SCAN in our DFT code, with one mean-value k-point, a cutoff of 410 eV and the PAW files H, Hf_sv_GW, O and S_GW. The start is the lowest state of this charge in an earlier search of many sites, shapes and spins, in r²SCAN and HSE06. Its relaxation is in the meta-GGA r²SCAN, as a closed shell. That state's bonds, charges and core levels are used to choose at most three atoms, within 5.5 Å of the defect. On that structure, r²SCAN, the screened hybrid HSE06 and the GGA PBEsol give each one's binding energy as the difference of two total energies (ΔSCF), without and with a whole core hole. Its electron leaves the cell, the valence electrons relax, and the atoms and the other core electrons are held. The hole has no spin, and there is no spin–orbit coupling. Such an energy holds a constant of the PAW file, so only its shift is given, from a reference in the same supercell. Our own code aligns each cell with the perfect one by its far atoms' core levels, and takes out the potential of a charged defect's images, as Kumagai and Oba's point charges (Phys. Rev. B 89, 195205) in the crystal's calculated static permittivity. Bader charges are from critic2, with the smooth valence density summed in the whole density's basins, so they can differ from all-electron ones. The warm-ups start from neutral atoms' density, which in a charged cell draws a harmless warning from VASP's mixer (BRMIX).", "definitions": "A positive shift is to a higher binding energy. It's that between two peaks of one sample, with one Fermi level, in the limit of few defects. A defect that moves the Fermi level also moves all the peaks together, which isn't counted. A charged defect's own potential is counted, with no screening by free carriers or by a nearby defect of the other sign. The initial-state part is from the Kohn–Sham core level in the ground state, and the screening part is the rest, which is negative where the electrons screen the hole better than at the reference. The final state is the one that an SCF with a closed shell reached, and there are no satellites, widths or intensities. Few atoms lie beside a dilute defect, so a shift doesn't show that its peak could be seen. A small v is a vacancy.", "lab_check": "This method missed its lab check, whose mark was a mean miss of 25%. On 36 shifts of a host's atom with one or two known bonds changed, r²SCAN's mean miss was 0.63 eV, or 56% of the measured shifts' mean size (59% in HSE06 and 52% in PBEsol). Of the 34 that were measured at 0.3 eV or more, it gave 33 the right sign and 1 almost no shift, but it gave the smaller shift of Si–H in silicon the wrong sign. All are lines of O, C, Si, Ge or As, so no metal's line was checked, and none was measured at a lone defect in a bulk crystal. They are of the same bond at a surface, at an interface or in a film, where its strain, screening and charge differ. Our shift was too large in 13 of the 14 where our defect was charged (mostly O–H), and too small in 15 of the 22 where it was neutral. On 6 shifts between two forms of a guest, mostly in heavily doped or implanted samples, r²SCAN's mean miss was 2.55 eV (89%), with every sign right. Most of that miss is from two shifts in SiO₂ between forms of opposite charge, which it made about 2.5 times too large.", "known_error": "In our tests in r²SCAN, a cell about twice as large moved 35 shifts at 16 charged defects by a mean 0.02 eV (1.5% of their mean size) and at most 0.08, and 12 shifts at 6 neutral ones by a mean 0.04 eV (6%) and at most 0.15, at a deep defect in silicon. A cutoff of 600 eV with harder PAW files for the light elements moved 20 shifts by a mean 0.01 eV (0.7%). Like atoms' core levels in the perfect cells differ by up to 0.04 eV, and mostly by under 0.01, so a shift of under 0.1 eV means little. Searching 61 defects again, with three times the random moves, found a lower state at 7 of their 183 stable charges (4%).", "notes": ["A list of an atom's neighbours stops at twelve or fourteen, and may skip mere contacts, so more atoms can lie within its range of lengths.", "H has no core level.", "In our tests on a few gas molecules, the frozen core of this PAW file for S made S 2p shifts about 6% larger than all-electron ΔSCF's in PySCF.", "In our tests on a few gas molecules, this PAW file for Hf, with its frozen core, made Hf 4f shifts from the HfO₂ molecule's line about 0.3 eV (19%) larger than all-electron ΔSCF's in PySCF."], "lines": [{"line": "S 2p", "atom": "S1", "which": "the defect's own S", "neighbours_in_r²SCAN": "5 Hf at 2.38 to 3.14 Å and 9 O at 2.62 to 3.07 Å", "Bader_charge_in_r²SCAN_e": -1.1, "against": "the line of S_O(0) in the same crystal", "shift_eV": {"r²SCAN": -0.2, "HSE06": -0.21, "PBEsol": -0.18}, "agreement_between_methods": "The three methods agree on the sign. They span 0.03 eV, or 15% of their mean size.", "parts_in_r²SCAN_eV": {"initial_state": -0.14, "screening": -0.06}, "alignment_and_images_included_in_r²SCAN_eV": -0.16, "reference_sites_in_r²SCAN": [{"neighbours": "5 Hf at 2.37 to 3.18 Å and 8 O at 2.68 to 3.00 Å", "Bader_charge_e": -1.11}]}, {"line": "Hf 4f", "atom": "Hf3", "which": "the Hf whose bonds the defect changes most, or one of several such, which is on or near a site of its own, 1.9 Å from the nearest part of the defect", "neighbours_in_r²SCAN": "1 H at 1.91 Å, 6 O at 2.04 to 2.38 Å and 1 S at 2.38 Å", "Bader_charge_in_r²SCAN_e": 2.46, "against": "the line of Hf in the perfect crystal", "shift_eV": {"r²SCAN": -1.02, "HSE06": -1.06, "PBEsol": -0.98}, "agreement_between_methods": "The three methods agree on the sign. They span 0.08 eV, or 8% of their mean size.", "parts_in_r²SCAN_eV": {"initial_state": -0.73, "screening": -0.29}, "alignment_and_images_included_in_r²SCAN_eV": -0.09, "reference_sites_in_r²SCAN": [{"neighbours": "7 O at 2.04 to 2.25 Å", "Bader_charge_e": 2.65}]}, {"line": "O 1s", "atom": "O12", "which": "of the O at and around the defect, the one with the largest initial-state shift, which is on or near a site of its own, 2.7 Å from the nearest part of the defect", "neighbours_in_r²SCAN": "3 Hf at 2.01 to 2.32 Å", "Bader_charge_in_r²SCAN_e": -1.29, "against": "the line of O on the same kind of site in the perfect crystal", "shift_eV": {"r²SCAN": -0.63, "HSE06": -0.64, "PBEsol": -0.58}, "shift_from_the_mean_line_of_all_its_sites_eV": {"r²SCAN": -0.87, "HSE06": -0.9, "PBEsol": -0.82}, "agreement_between_methods": "The three methods agree on the sign. They span 0.06 eV, or 10% of their mean size.", "parts_in_r²SCAN_eV": {"initial_state": -0.46, "screening": -0.17}, "alignment_and_images_included_in_r²SCAN_eV": -0.08, "reference_sites_in_r²SCAN": [{"share": 0.5, "neighbours": "4 Hf at 2.14 to 2.25 Å", "Bader_charge_e": -1.35, "shift_from_the_mean_eV": 0.24}, {"is_this_atom's": true, "share": 0.5, "neighbours": "3 Hf at 2.04 to 2.14 Å", "Bader_charge_e": -1.29, "shift_from_the_mean_eV": -0.24}]}], "structure_in_r²SCAN": {"shape": "One S lies 0.98 Å from a 3-fold site of O, with 4 Hf at 2.38 to 2.78 Å, 1 H at 2.47 Å and 7 O at 2.62 to 2.91 Å. One H lies between the sites, with 2 Hf at 1.91 to 2.05 Å and 2 O at 2.17 to 2.29 Å. Those two atoms are 2.47 Å apart. The site of O that holds S is of kind 2 of 2, which has 3 Hf at 2.04 to 2.14 Å in the perfect crystal.", "largest_force_eV_per_Å": 0.03, "triplet_above_the_closed_shell_at_this_structure_and_k_point_eV": 3.5, "nearest_and_most_shifted_atoms": {"columns": "atom, x, y and z (Å from the defect's middle), Bader charge (e), and initial-state shift (eV; Hf 4f, O 1s and S 2p) from its own site in the perfect crystal, or for one of the defect's own atoms from its reference", "rows": ["S1 0.007 -0.896 0.848 -1.10 -0.14", "H2 -0.007 0.897 -0.848 -0.52 –", "Hf3 -0.912 1.300 0.790 +2.46 -0.73", "Hf4 -0.382 -0.918 -1.727 +2.56 -0.01", "O5 0.936 0.310 -2.716 -1.28 -0.31", "O6 -2.144 0.085 -0.838 -1.34 -0.46", "O7 -1.578 2.700 -0.631 -1.34 -0.15", "Hf8 2.277 -1.544 0.405 +2.54 -0.19", "O9 0.889 2.220 1.093 -1.29 -0.09", "O10 1.138 -3.255 0.977 -1.29 -0.38", "O11 1.319 3.054 -1.532 -1.30 -0.11", "O12 -0.259 0.774 2.951 -1.29 -0.46", "O13 -1.542 -2.633 -0.654 -1.35 -0.36", "Hf14 -1.229 -0.980 3.337 +2.63 -0.14", "O15 -1.977 -2.520 2.003 -1.35 -0.34", "O16 -2.502 0.075 1.799 -1.35 -0.42", "O17 -4.261 -2.945 1.070 -1.29 -0.32"]}, "references": {"S_O(0)": "One S lies 0.70 Å from a 3-fold site of O, with 4 Hf at 2.37 to 3.05 Å and 8 O at 2.68 to 3.00 Å. The site of O that holds S is of kind 2 of 2, which has 3 Hf at 2.04 to 2.14 Å in the perfect crystal."}, "primitive_cell_Å": ["5.1136 0.0000 -0.0068", "0.0000 5.1816 0.0000", "-0.8647 0.0000 5.2237"], "supercell_matrix": [[-1, 2, -1], [1, 2, 1], [2, -1, -1]], "nearest_image_Å": 12.4}, "run_times": ["r²SCAN relaxation in VASP, with core levels and a triplet's single point, 2 runs (144 to 145 atoms): 564 to 974 s each on 16 vCPUs (AMD EPYC).", "r²SCAN relaxation of the perfect cell in VASP, with core levels and Bader charges (144 atoms): 341 s on 16 vCPUs (AMD EPYC).", "r²SCAN single point in VASP, and its Bader charges in critic2, 3 runs (144 to 145 atoms): 274 to 373 s each on 16 vCPUs (AMD EPYC).", "r²SCAN single points without a core hole and with each, in VASP, from a semilocal warm-up, 4 runs (144 to 145 atoms): 305 to 1,257 s each on 16 vCPUs (AMD EPYC, Intel Xeon).", "HSE06 single point without a core hole, in VASP, from a semilocal warm-up, 3 runs (144 to 145 atoms): 1,096 to 1,598 s each on 16 vCPUs (Intel Xeon).", "HSE06 single point with a core hole, in VASP, from a semilocal warm-up, 7 runs (144 to 145 atoms): 1,254 to 2,148 s each on 16 vCPUs (AMD EPYC, Intel Xeon).", "PBEsol single points without a core hole and with each, in VASP, from a semilocal warm-up, 4 runs (144 to 145 atoms): 185 to 1,056 s each on 16 vCPUs (AMD EPYC).", "PBEsol single point without a core hole, in VASP, from a semilocal warm-up (144 atoms): 222 s on 16 vCPUs (AMD EPYC)."]}